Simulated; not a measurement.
{"formula": "MnCr2VO6", "space_group": "P1", "property": "effective masses", "method": {"name": "r²SCAN+U without spin–orbit coupling or phonons, as the bare bands' conductivity masses, averaged over each edge's carriers at 300 K", "program": "The DFT code and BoltzTraP2 26.3.1"}, "notes": ["A carrier's mass is the harmonic mean over directions.", "The distance to the next band is the least at one k-point, among the states within 0.1 eV of the edge.", "A density-of-states mass is that of one band with both spins which would hold as many carriers.", "The moments are held in their order, which a real crystal may have lost at 300 K. Another order, even of nearly the same energy, can halve or double a heavy mass.", "These masses can depend strongly on the U, and with the same U two codes differed by a quarter in one of our tests. Real carriers in such a crystal may hop as small polarons, which are left out.", "Coordinates of k are in the reciprocal axes of the conventional cell.", "The remaining notes are on the crystal's structure and ground state.", "In our tests on oxides, the gap in r²SCAN with a U missed measured ones by 0.5 eV on average, and was about as often too wide as too narrow.", "r²SCAN+U can choose the wrong magnetic order, or give one to a crystal that really has none."], "caution": "Some of these results are doubtful; see the notes after them.", "structure": {"cell": {"a": 5.017, "b": 5.059, "c": 5.446, "alpha": 62.02, "beta": 62.16, "gamma": 60.02}, "sites": [["Mn", "1a", 0, 0, 0], ["Cr", "1a", 0.2889, 0.2879, 0.1253], ["Cr", "1a", 0.7877, 0.7964, 0.6196], ["V", "1a", 0.4956, 0.4832, 0.5288], ["O", "1a", 0.0875, 0.4162, 0.8232], ["O", "1a", 0.1943, 0.8843, 0.3428], ["O", "1a", 0.409, 0.67, 0.8301], ["O", "1a", 0.5571, 0.2015, 0.3492], ["O", "1a", 0.6678, 0.0831, 0.8301], ["O", "1a", 0.8714, 0.5618, 0.3522]], "relaxed_in": "r²SCAN+U (U = 1.7 eV on Mn, 1 eV on Cr and 1 eV on V)", "starting_structure": "a calculated one from the Alexandria database"}, "values": {"electron_mass_mₑ": 4.2, "electron_masses_by_direction_mₑ": {"at 13° from [1−11]": 3.1, "at 18° from [1−1−1]": 4.3, "at 6° from [11−1]": 6.5}, "electron_density_of_states_mass_mₑ": 2.9, "effective_density_of_conduction_states_at_300_K_per_cm3": 1.2e+20, "conduction_bottom_at": "zone-boundary point k = (0.5, 0.5, 0)", "distance_to_the_next_conduction_band_of_its_spin_eV": 0.28, "distance_to_the_conduction_bottom_of_the_other_spin_eV": 0.86, "hole_mass_mₑ": 2.9, "hole_masses_by_direction_mₑ": {"at 10° from c": 1.5, "at 14° from [1−10]": 3.8, "at 20° from [11−1]": 9.4}, "hole_density_of_states_mass_mₑ": 3.3, "effective_density_of_valence_states_at_300_K_per_cm3": 1.5e+20, "valence_top_at": "near k = (0.1, 0.3, 0.07)", "distance_to_the_next_valence_band_of_its_spin_eV": 0.52, "distance_to_the_valence_top_of_the_other_spin_eV": 0.89}, "ground_state": {"method": "r²SCAN+U", "program": "dft", "energy_above_hull_meV_per_atom": 55, "magnetic_order": "ferrimagnetic"}, "notes_on_the_results": {"notes": ["The gap of these bands, 0.60 eV, is well under HSE06's, 1.73, but HSE06 can overstate the gaps of such compounds, so either may be the nearer.", "The real crystal may be a metal, without these band edges."], "on_the_method": {"known_error": "We have no test on magnets or on bands as narrow as its electrons', whose masses depend strongly on the functional and the U, and whose real carriers often hop as small polarons."}}, "run_times": {"this_property": ["r²SCAN+U single point with band energies, 6 runs (10 atoms, 448 k-points, spin-polarised): from 24 s (bands at 293 k-points) to 43 s (bands at 320 k-points) on 16 vCPUs (AMD EPYC), summing to 3.3 min.", "BoltzTraP2, band interpolation and Boltzmann transport (10 atoms, 3 bands, 719 irreducible k-points): 19 s on 4 vCPUs (Intel Xeon).", "Together these used 54 vCPU-minutes."]}}